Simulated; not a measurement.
{"formula": "Cs2NaCoO4", "space_group": "P2_1/m", "property": "spin–orbit splittings at the band edges", "method": {"name": "r²SCAN with spin–orbit coupling", "program": "dft", "known_error": "In our tests on 11 semiconductors with no atom heavier than tellurium, r²SCAN's split-off energies were typically 5% under the measured ones (in Carrier and Wei, arXiv:cond-mat/0403409), while its gaps are usually too narrow, and its spin splittings have had only one test against measurement (Sakano et al., arXiv:1205.3005)."}, "notes": ["The bands, and so the gap, were made self-consistent with spin–orbit coupling, with no atom moved.", "The crystal has an inversion, which with time reversal keeps every level twofold, so no band's spins are split.", "Coordinates of k are in the reciprocal axes of the conventional cell.", "The remaining notes are on the crystal's structure and ground state.", "In a compound of low-spin Fe, Co or Ni without moments, the gap in r²SCAN+U can be too wide as well as too narrow."], "structure": {"cell": {"a": 6.026, "b": 6.115, "c": 8.188, "beta": 92.47}, "sites": [["Cs", "2e", 0.1473, 0.25, 0.1814], ["Cs", "2e", 0.699, 0.25, 0.4935], ["Na", "2e", 0.629, 0.25, 0.9719], ["Co", "2e", 0.2091, 0.25, 0.7584], ["O", "2e", 0.1995, 0.25, 0.5535], ["O", "2e", 0.9492, 0.25, 0.8279], ["O", "4f", 0.3498, 0.0288, 0.8329]], "relaxed_in": "r²SCAN+U (U = 2.3 eV on Co)", "starting_structure": "a guess, made by putting other elements into another crystal's structure, and relaxing or resizing it with learned potentials"}, "values": {"r²SCAN_gap_without_the_coupling_eV": 1.17, "r²SCAN_gap_with_the_coupling_eV": 1.17, "valence_top_at": "near k = (0.46, 0, −0.08)", "conduction_bottom_at": "near k = (0.46, 0, 0.25)", "valence_spin_splitting_meV": 0, "valence_spin_splitting_coefficient_α_eV_Å": 0, "conduction_spin_splitting_meV": 0, "conduction_spin_splitting_coefficient_α_eV_Å": 0}, "ground_state": {"method": "r²SCAN+U", "program": "dft", "energy_above_hull_meV_per_atom": 45, "magnetic_order": "none"}, "notes_on_the_results": {"notes": ["Without the coupling, neither edge is a threefold level that lies clear of the other bands, so no split-off energy is given."]}, "run_times": {"this_property": ["r²SCAN single point (16 atoms, 36 k-points): 5 s on 4 vCPUs (AMD EPYC).", "r²SCAN single point (16 atoms, 120 k-points): 6 s on 16 vCPUs (AMD EPYC).", "r²SCAN single point with band energies (16 atoms, 36 k-points, bands at 97 k-points): 16 s on 16 vCPUs (Intel Xeon).", "r²SCAN single point with band energies, 2 runs (16 atoms, 36 k-points): 10 s (bands at 10 k-points) and 19 s (bands at 31 k-points) on 4 vCPUs (Intel Xeon).", "r²SCAN+SOC single point with band energies (16 atoms, 36 k-points, with a search for the band edges over many further k-points): 10 s on 16 vCPUs (AMD EPYC).", "Together these used 11 vCPU-minutes."]}}